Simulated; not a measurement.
{"formula": "I2O5", "space_group": "P2_1/c", "property": "band gap", "method": {"name": "HSE06, without phonons or spin–orbit coupling, but for the values that name the coupling", "program": "dft"}, "notes": ["HSE06's band edges were sought on its k-mesh, at points where the ground state's bands lie at or near their edges, and where its own levels pointed to a narrower gap. So a place that symmetry doesn't fix is usually taken from those bands, and is only rough.", "The change that spin–orbit coupling makes to the gap is from HSE06 made self-consistent with it.", "Coordinates of k are in the reciprocal axes of the conventional cell."], "values": {"band_gap_eV": 4.03, "gap_type": "indirect", "valence_top_at": "near k = (0, 0.17, 0)", "conduction_bottom_at": "near k = (0.24, 0, −0.41)", "least_direct_gap_eV": 4.09, "least_direct_gap_at": "near k = (0.24, 0, −0.41)", "band_gap_with_spin_orbit_eV": 3.94, "least_direct_gap_with_spin_orbit_eV": 4.0}, "structure": {"cell": {"a": 11.034, "b": 5.068, "c": 8.237, "beta": 107.25}, "sites": [["I", "4e", 0.126, 0.1188, 0.2157], ["I", "4e", 0.3739, 0.6783, 0.1589], ["O", "4e", 0.0145, 0.6544, 0.6545], ["O", "4e", 0.1958, 0.0367, 0.4341], ["O", "4e", 0.2497, 0.5305, 0.6209], ["O", "4e", 0.3095, 0.0066, 0.7968], ["O", "4e", 0.4897, 0.6429, 0.8339]], "relaxed_in": "r²SCAN", "starting_structure": "a calculated one from the Materials Project"}, "ground_state": {"method": "r²SCAN", "program": "dft", "energy_above_hull_meV_per_atom": 0, "band_gap_eV": 3.22, "band_gap_with_spin_orbit_eV": 3.14, "magnetic_order": "none"}, "notes_on_the_results": {"on_the_method": {"known_error": "In our tests on crystals other than halides to which it gave 4 to 6 eV, HSE06 missed 14 measured band gaps by 0.4 eV on average, nearly always too narrow, and 28 edges of absorption by as much, either way."}}, "run_times": {"this_property": ["HSE06 single point with band energies, 2 runs (28 atoms, 12 k-points): 34 s (bands at 2 k-points) and 43 s (bands at 9 k-points) on 16 vCPUs (AMD EPYC).", "HSE06+SOC single point with band energies (28 atoms, 12 k-points, bands at 2 k-points): 2.7 min on 32 vCPUs (AMD EPYC).", "Together these used 1.8 vCPU-hours."]}}